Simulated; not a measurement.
{"formula": "Ta2Co2GaSb", "space_group": "I-42d", "property": "lattice thermal conductivity", "of": {"temperature_K": 300}, "method": {"name": "the phonons' Boltzmann equation with three-phonon, four-phonon and isotope scattering, and wave-like tunnelling between branches, on forces from r²SCAN", "program": "The DFT code, phono3py 4.13 and FourPhonon 1.3, with our own scripts for the force constants", "known_error": "In our test of r²SCAN near 300 K on 44 crystals that are bonded in three dimensions, it lay typically 13% above single crystals' measured values and 50% above polycrystals', and one in ten was off by a factor of 2."}, "notes": ["The conductivity is a mean over directions, for the perfect lattice as it is at 0 K, whether or not that survives to this temperature.", "The force constants were fitted to the forces in 118 randomly displaced supercells, with Born charges found by perturbation theory with r²SCAN.", "The strongest bonds set the cubic forces' share, which says little of a loosely held atom.", "The carriers' medians are weighted by the heat that each mode carries, and that of the free path needn't be the product of the other two. These medians follow whichever modes still carry the heat, so more scattering can raise them.", "Branches are counted from the lowest at each wavevector.", "The phonons' mesh has 810 wavevectors, and a listed mode's share of the heat is that of all its equivalent wavevectors together. The modes nearest Γ also stand for the longer waves that the mesh misses, so their shares, and those of the lowest frequencies, depend on the mesh.", "Tunnelling between branches is in the conductivity, and is left out of the shares of the heat and of the medians.", "The grains' walls are taken to scatter every phonon. The values by axis within one grain include tunnelling.", "The crystal is taken as perfectly ordered, and any mixing of its elements on one kind of site, as in a solid solution, would usually lower the conductivity, and greatly if their masses differ widely.", "Wavevectors q are in the reciprocal axes of the conventional cell.", "The values leave out spin–orbit coupling.", "The remaining notes are on the crystal's structure and ground state.", "In an intermetallic compound, boride, carbide or silicide of a transition metal, the gap in r²SCAN can be too wide as well as too narrow."], "structure": {"cell": {"a": 5.809, "c": 11.577}, "sites": [["Ta", "8c", 0, 0, 0.2428], ["Co", "8d", 0.2501, 0.25, 0.125], ["Ga", "4a", 0, 0, 0], ["Sb", "4b", 0, 0, 0.5]], "relaxed_in": "r²SCAN", "starting_structure": "a calculated one from the Open Quantum Materials Database"}, "values": {"conductivity_W_per_m_K": 16, "conductivity_by_axis_W_per_m_K": {"a": 17, "b": 17, "c": 15}, "isotopically_pure_conductivity_W_per_m_K": 16, "conductivity_in_100_nm_grains_W_per_m_K": 8.4, "conductivity_by_axis_within_one_100_nm_grain_W_per_m_K": {"a": 8.9, "b": 8.9, "c": 7.3}, "frequency_below_which_heat_is_carried_in_100_nm_grains_cm-1": {"50%": 87, "90%": 176}, "percent_of_heat_by_the_lowest_three_branches_in_100_nm_grains": 64, "lattice_thermal_diffusivity_mm2_per_s": 6.8, "isochoric_heat_capacity_MJ_per_m3_K": 2.35, "heat_carriers": {"median_free_path_nm": 89, "median_speed_km_per_s": 2.8, "median_lifetime_ps": 27, "percent_of_heat_capacity_that_carries_half_the_heat": 1.3}, "frequency_below_which_heat_is_carried_cm-1": {"50%": 68, "90%": 139}, "percent_of_heat_by_frequency_cm-1": {"0 to 20": 7, "20 to 40": 14, "40 to 60": 22, "60 to 80": 20, "80 to 100": 15, "100 to 120": 7, "120 to 140": 5, "140 to 160": 3, "160 to 180": 2, "over 180": 5}, "percent_of_heat_by_branch": {"1": 25, "2": 27, "3": 28, "4": 2, "5": 1, "6": 1, "7 to 36": 17}, "modes_that_carry_the_most_heat": [{"branch": 3, "at": "q = (1/9, 0, 1/5)", "equivalent_wavevectors": 8, "frequency_cm-1": 45, "speed_km_per_s": 5.1, "lifetime_ps": 74, "percent_of_heat": 4.1}, {"branch": 3, "at": "q = (1/9, 0, 0)", "equivalent_wavevectors": 4, "frequency_cm-1": 34, "speed_km_per_s": 5.3, "lifetime_ps": 110, "percent_of_heat": 3.9}, {"branch": 2, "at": "q = (1/9, 0, 0)", "equivalent_wavevectors": 4, "frequency_cm-1": 19, "speed_km_per_s": 2.9, "lifetime_ps": 220, "percent_of_heat": 2.4}, {"branch": 3, "at": "q = (1/9, 1/9, 1/5)", "equivalent_wavevectors": 8, "frequency_cm-1": 56, "speed_km_per_s": 5.0, "lifetime_ps": 48, "percent_of_heat": 2.2}, {"branch": 1, "at": "q = (1/9, 0, 0)", "equivalent_wavevectors": 4, "frequency_cm-1": 18, "speed_km_per_s": 2.9, "lifetime_ps": 210, "percent_of_heat": 2.2}, {"branch": 3, "at": "q = (2/9, 1/9, 1/5)", "equivalent_wavevectors": 16, "frequency_cm-1": 79, "speed_km_per_s": 4.6, "lifetime_ps": 28, "percent_of_heat": 1.9}, {"branch": 3, "at": "q = (0, 0, 1/5)", "equivalent_wavevectors": 2, "frequency_cm-1": 31, "speed_km_per_s": 5.4, "lifetime_ps": 110, "percent_of_heat": 1.7}, {"branch": 1, "at": "q = (1/9, 0, 1/5)", "equivalent_wavevectors": 8, "frequency_cm-1": 25, "speed_km_per_s": 2.9, "lifetime_ps": 96, "percent_of_heat": 1.7}], "heat_capacity_weighted_anharmonic_linewidth_percent_of_frequency": 0.48, "cubic_forces_at_classical_thermal_displacements_percent_of_harmonic": 11, "four_phonon_percent_of_heat_carrying_phonons_scattering": 2, "tunnelling_percent_of_conductivity": 1}, "ground_state": {"method": "r²SCAN", "program": "dft", "energy_above_hull_meV_per_atom": 0, "magnetic_order": "none"}, "notes_on_the_results": {"notes": ["The conductivity would be 2% higher without four-phonon scattering, and unchanged in the relaxation-time approximation.", "Our own correction for the longest sound waves, which phono3py's mesh samples poorly, gives 11% of the conductivity.", "By the fitted force constants, the lowest optical mode at Γ is 101 cm⁻¹, moving the atoms mostly along c, with 65% of its kinetic energy on Ta and 24% on Sb; and the lowest mode of the waves that double the cell, at the zone-boundary point q = (0, 0, 1), is 75 cm⁻¹, moving the atoms mostly perpendicular to c, with 58% of its kinetic energy on Ta, 17% on Sb, 13% on Co and 12% on Ga. A mode can be low because its atoms are heavy, so these shares needn't show which atom is held most loosely.", "A separate calculation of its harmonic spectrum, by frozen waves, found no imaginary mode at its own wavevectors."]}, "run_times": {"this_property": ["Drawing of randomly displaced supercells: 2 s on 4 vCPUs (AMD EPYC).", "r²SCAN single point, 98 runs: from 11 s (36 atoms, 18 k-points) to 38 s (36 atoms, 32 k-points) on 16 vCPUs, summing to 33 min.", "r²SCAN single point, 24 runs (36 atoms): from 16 s (9 k-points) to 33 s (12 k-points) on 4 vCPUs (AMD EPYC), summing to 11 min.", "r²SCAN DFPT permittivity and Born charges with their ground state (12 atoms, 147 k-points, further k-points of its own for the field's response): 27 s on 16 vCPUs (AMD EPYC).", "phono3py and FourPhonon, phonon Boltzmann transport with three-phonon scattering and randomly sampled four-phonon processes, after a fit of force constants to given forces (12 atoms, 810 three-phonon q-points): 3.6 min on 16 vCPUs (Intel Xeon).", "Together these used 11 vCPU-hours."]}}